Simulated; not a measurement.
{"series": "Si–C pairs in conductors", "what_changes": "the host", "about": "These values are gathered from the members' own records, and the series may have further members that aren't given here. A pair of members is compared in the methods that have both. The methods disagree on it if two put it in opposite orders, each by more than any stated margin, and it's otherwise too close to tell if one is within that margin. Signs are counted likewise. A percentage is null where the mean size is within the margin. Agreement between methods doesn't show that they're right.", "quantities": [{"quantity": "the greatest binding energy among the forms calculated, positive where the two attract, in eV", "methods_and_checks": ["Plane-wave PAW DFT in VASP 6.6.1, at 0 K and with no zero-point energy, in one periodic supercell of the ideal crystal. The learned potential PET-MAD proposed starts, and r²SCAN relaxed them. PBEsol and RPBE are single points on those structures, scaled to each one's own volume, and might themselves prefer others. All three share r²SCAN's corrections for a denser k-mesh and for elastic images. Against five measured pairs of substitutional metals in Cu and Ag, r²SCAN's mean error is 0.03 eV (29%), and it missed our mark on their differences, so close members may be out of order. It binds six measured pairs with interstitial guests in Nb and Ta 8 to 80% too weakly, which met our mark for two interstitials, and missed it for an interstitial with a substitutional guest. Compounds haven't been checked. In three tests in Al and Cu, a larger cell moved r²SCAN's values by 0.001 to 0.08 eV (2 to 60%)."], "members": [{"member": "Cu, with Si (in place of Cu) and C (between the sites)", "note": "r²SCAN's are 1.84 Å apart.", "r²SCAN": 0.081, "PBEsol": 0.066, "RPBE": 0.181}, {"member": "CuAl₂, with Si (in place of Cu) and C (between the sites)", "note": "r²SCAN's are 3.22 Å apart. Its own record lists doubts.", "r²SCAN": 0.009, "PBEsol": 0.003, "RPBE": -0.007}, {"member": "Mo, with Si (in place of Mo) and C (between the sites)", "note": "r²SCAN's are 1.82 Å apart. Its own record lists doubts.", "r²SCAN": 0.668, "PBEsol": 0.638, "RPBE": 0.575}, {"member": "Ru, with Si (in place of Ru) and C (between the sites)", "note": "r²SCAN's are 4.50 Å apart. Its own record lists doubts.", "r²SCAN": 0.133, "PBEsol": 0.12, "RPBE": 0.115}], "agreement": {"margin": 0.02, "all methods": {"on_each_member's_sign": {"agree": 3, "disagree": 0, "too_close_to_tell": 1}, "on_each_pair's_order": {"agree": 5, "disagree": 1}}, "PBEsol against r²SCAN": {"on_each_member's_sign": {"agree": 3, "disagree": 0, "too_close_to_tell": 1}, "on_each_pair's_order": {"agree": 6, "disagree": 0}, "mean_difference": -0.016, "mean_absolute_difference_as_percent_of_the_mean_size": 7.2, "mean_absolute_difference_in_changes_between_members_as_percent_of_their_mean_size": 3.6}, "RPBE against r²SCAN": {"on_each_member's_sign": {"agree": 3, "disagree": 0, "too_close_to_tell": 1}, "on_each_pair's_order": {"agree": 5, "disagree": 1}, "mean_difference": -0.00675, "mean_absolute_difference_as_percent_of_the_mean_size": 25.5, "mean_absolute_difference_in_changes_between_members_as_percent_of_their_mean_size": 28.6}}}, {"quantity": "the binding energy of the closest form calculated (r²SCAN's lowest of any within 0.15 Å of the least distance), positive where the two attract, in eV", "methods_and_checks": ["Plane-wave PAW DFT in VASP 6.6.1, at 0 K and with no zero-point energy, in one periodic supercell of the ideal crystal. The learned potential PET-MAD proposed starts, and r²SCAN relaxed them. PBEsol and RPBE are single points on those structures, scaled to each one's own volume, and might themselves prefer others. All three share r²SCAN's corrections for a denser k-mesh and for elastic images. Against five measured pairs of substitutional metals in Cu and Ag, r²SCAN's mean error is 0.03 eV (29%), and it missed our mark on their differences, so close members may be out of order. It binds six measured pairs with interstitial guests in Nb and Ta 8 to 80% too weakly, which met our mark for two interstitials, and missed it for an interstitial with a substitutional guest. Compounds haven't been checked. In three tests in Al and Cu, a larger cell moved r²SCAN's values by 0.001 to 0.08 eV (2 to 60%)."], "members": [{"member": "Cu, with Si (in place of Cu) and C (between the sites)", "note": "r²SCAN's are 1.84 Å apart.", "r²SCAN": 0.081, "PBEsol": 0.066, "RPBE": 0.181}, {"member": "CuAl₂, with Si (in place of Cu) and C (between the sites)", "note": "r²SCAN's are 3.22 Å apart. Its own record lists doubts.", "r²SCAN": 0.009, "PBEsol": 0.003, "RPBE": -0.007}, {"member": "Mo, with Si (in place of Mo) and C (between the sites)", "note": "r²SCAN's are 1.82 Å apart. Its own record lists doubts.", "r²SCAN": 0.668, "PBEsol": 0.638, "RPBE": 0.575}, {"member": "Ru, with Si (in place of Ru) and C (between the sites)", "note": "r²SCAN's are 2.05 Å apart. Its own record lists doubts.", "r²SCAN": -0.187, "PBEsol": -0.162, "RPBE": -0.19}], "agreement": {"margin": 0.02, "all methods": {"on_each_member's_sign": {"agree": 3, "disagree": 0, "too_close_to_tell": 1}, "on_each_pair's_order": {"agree": 6, "disagree": 0}}, "PBEsol against r²SCAN": {"on_each_member's_sign": {"agree": 3, "disagree": 0, "too_close_to_tell": 1}, "on_each_pair's_order": {"agree": 6, "disagree": 0}, "mean_difference": -0.0065, "mean_absolute_difference_as_percent_of_the_mean_size": 8.0, "mean_absolute_difference_in_changes_between_members_as_percent_of_their_mean_size": 6.6}, "RPBE against r²SCAN": {"on_each_member's_sign": {"agree": 3, "disagree": 0, "too_close_to_tell": 1}, "on_each_pair's_order": {"agree": 6, "disagree": 0}, "mean_difference": -0.003, "mean_absolute_difference_as_percent_of_the_mean_size": 22.4, "mean_absolute_difference_in_changes_between_members_as_percent_of_their_mean_size": 22.4}}}]}